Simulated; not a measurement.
{"formula": "SrNbIr2Al", "space_group": "I-4m2", "property": "Bader charges", "method": {"name": "r²SCAN, with Bader's analysis of the density", "program": "our DFT code", "known_error": "In our tests on over 100 crystals, our DFT code's and VASP's mean charges of an element differed by 0.01 e in the median, and by about 0.3 e at most, in perchlorates, where our DFT code's match a calculation with all the electrons."}, "notes": ["A Bader charge is not an oxidation state: in a salt it's usually smaller, and in an alloy it also counts how the atoms share the space.", "Our own script averages the atoms' charges, and gives any maximum of the density on a bond between two like atoms of a non-metal or metalloid to those atoms.", "Electrons between the atoms, as in an electride, count as an atom's unless the density has a maximum there.", "The values leave out spin–orbit coupling."], "values": {"mean_charges_e": {"Sr": 1.37, "Nb": 1.18, "Ir": -2.2, "Al": 1.84}, "mean_basin_volumes_Å3": {"Sr": 17.3, "Nb": 15.6, "Ir": 30.0, "Al": 7.3}}, "structure": {"cell": {"a": 4.256, "c": 11.075}, "sites": [["Sr", "2a", 0, 0, 0], ["Nb", "2c", 0, 0.5, 0.25], ["Ir", "4e", 0, 0, 0.3817], ["Al", "2d", 0, 0.5, 0.75]], "relaxed_in": "r²SCAN", "starting_structure": "a calculated one from the Alexandria database"}, "ground_state": {"method": "r²SCAN", "program": "our DFT code", "energy_above_hull_meV_per_atom": 55, "magnetic_order": "none"}, "run_times": {"this_property": ["Our DFT code, r²SCAN single point with Bader charges (5 atoms, 864 k-points): 14 s on 4 vCPUs (AMD EPYC)."]}}